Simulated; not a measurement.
{"formula": "Ra2CeAmO6", "space_group": "Fm-3m", "property": "effective masses", "method": {"name": "r²SCAN without spin–orbit coupling or phonons, as the bare bands' conductivity masses, averaged over each edge's carriers at 300 K", "program": "The DFT code and BoltzTraP2 26.3.1"}, "notes": ["The distance to the next band is the least at one k-point, among the states within 0.1 eV of the edge.", "The masses are averaged over magnetic domains.", "The moments are held in their order, which a real crystal may have lost at 300 K. Another order, even of nearly the same energy, can halve or double a heavy mass.", "The magnetic cell is 4 times as large as the crystal's primitive cell. That folds the bands, so the next band can be the same one, brought from another wavevector.", "In reality an actinide's 5f bands are much changed by spin–orbit coupling and by correlation, which are left out, so the figures for any edge that is made of them are only a rough guide.", "The remaining notes are on the crystal's structure and ground state.", "Nearly all the compounds of Am and Ra from which the hull is built are copies of like elements' compounds, so a missing competing phase is likelier than usual.", "A partly filled 5f shell has several states in r²SCAN, and a calculation can end in one that is up to 0.1 eV per atom above the lowest, with another gap and another ranking of the magnetic orders. In our tests against measurement, r²SCAN bound trivalent americium too weakly, by about 0.8 eV for each Am atom, and tetravalent by 0.4. So it can make americium divalent where it really isn't.", "The ground state's moments on americium are the spins alone, without the orbital moments that spin–orbit coupling brings. In trivalent americium, the usual kind, the orbital moment cancels the spin, so americium may really have no moment.", "r²SCAN puts the filled 5f levels of americium too high and the empty ones too low, so the real gap may be much wider than r²SCAN's, as it was by 1.5 to 2 eV in our tests of three dioxides.", "r²SCAN can choose the wrong magnetic order, or give one to a crystal that really has none."], "caution": "Some of these results are doubtful; see the notes after them.", "structure": {"cell": {"a": 8.905}, "sites": [["Ra", "8c", 0.25, 0.25, 0.25], ["Ce", "4a", 0, 0, 0], ["Am", "4b", 0.5, 0.5, 0.5], ["O", "24e", 0.2514, 0, 0]], "relaxed_in": "r²SCAN", "starting_structure": "a guess, made by putting other elements into another crystal's structure, with its cell estimated from like compounds, by learned potentials and a fit to DFT's volumes"}, "values": {"electron_mass_mₑ": 12, "electron_density_of_states_mass_mₑ": 10, "effective_density_of_conduction_states_at_300_K_per_cm3": 8.5e+20, "distance_to_the_next_conduction_band_of_its_spin_eV": 0.0, "hole_mass_mₑ": 9.0, "hole_density_of_states_mass_mₑ": 9.5, "effective_density_of_valence_states_at_300_K_per_cm3": 7.3e+20, "distance_to_the_next_valence_band_of_its_spin_eV": 0.04}, "ground_state": {"method": "r²SCAN", "program": "dft", "energy_above_hull_meV_per_atom": 16, "magnetic_order": "antiferromagnetic"}, "notes_on_the_results": {"notes": ["The gap of these bands, 0.95 eV, is well under HSE06's, 2.65, so their edges may be other states than the real ones, or have other shapes.", "The conduction band may be cerium's 4f, which r²SCAN misplaces.", "The remaining notes are on the crystal's structure and ground state.", "In its magnetic order, a distortion strains the crystal by up to 1.1% and shifts atoms by up to 0.06 Å, which is averaged out in the structure that is given."], "on_the_method": {"known_error": "We have no test on magnets or on bands as narrow as its electrons' and holes', whose masses depend strongly on the functional, and whose real carriers often hop as small polarons."}}, "run_times": {"this_property": ["r²SCAN single point with band energies, 7 runs (40 atoms, 60 k-points, spin-polarised): from 3.0 min (bands at 28 k-points) to 10 min (bands at 169 k-points) on 16 vCPUs (Intel Xeon), summing to 53 min.", "BoltzTraP2, band interpolation and Boltzmann transport (40 atoms, 20 bands, 333 irreducible k-points): 4 s on 4 vCPUs (AMD EPYC).", "Together these used 14 vCPU-hours."]}}